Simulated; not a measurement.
{"property": "capture of carriers at a defect's level", "host": "monoclinic HfO₂", "formula": "HfO2", "space_group": "P2_1/c", "defect": "As on a site of Hf", "symbol": "As_Hf", "level": "(-3/-4)", "series": ["Capture at the levels of As_Hf in monoclinic HfO₂", "Capture at the (-3/-4) level of As_Hf in monoclinic HfO₂, alone and with a neighbouring defect", "Capture at the (-3/-4) level of defects on a site of Hf in monoclinic HfO₂", "Capture at the (-3/-4) level of As on a cation's site, in several hosts"], "method": "Every value is calculated by DFT, and not measured, in our plane-wave PAW DFT code. Each is under its method's name: the screened hybrid HSE06; DD-r²SCAN, which is r²SCAN with a share of 1/ε∞ = 0.22 of unscreened exact exchange; the middle-range hybrid HISS; or plain r²SCAN, whose gap is too narrow. The cell has 144 sites, on r²SCAN's lattice, with one mean-value k-point and smooth cutoffs centred on 510 eV (HSE06 and HISS) and 540 eV (DD-r²SCAN and r²SCAN). Each charge's start came from a search of many sites, shapes and spins in r²SCAN and HSE06. HSE06 relaxed those starts. To find two states that a downhill path joins, one charge's structure is then given the other charge and relaxed. Each method relaxed both states at those spins, and followed each along the line through the minima, with closed shells kept unpolarised. Lower electronic states were searched for at both minima's structures, and not at the other points. The points take a looser SCF tolerance than the default, which moved a test's energy by under 0.2 meV. Where the carrier leaves its orbital on the defect, the difference of the two curves is extended as a straight line. Levels have Kumagai and Oba's correction (Phys. Rev. B 89, 195205), and count from that method's own band edges. The ions beyond the cell are added, as a second vibration that a point charge displaces, to the relaxation energies, Huang–Rhys factors, light, barriers and cross-sections. Cross-sections follow Alkauskas, Yan and Van de Walle (Phys. Rev. B 90, 075202), on each method's anharmonic curves. All take HSE06's electron–phonon coupling with the bands within 26 meV of the edge, uncorrected for the cell's charge, and a point charge's Sommerfeld factor at HSE06's harmonic mean mass. That analysis is by our own code. There is no spin–orbit coupling, dispersion term, vibrational entropy or narrowing of the gap by vibrations.", "lab_check": {"result": "This kind missed most of the marks that were set before it was compared with measurements. Only its levels passed. The figures are HSE06's, mostly for Si, Ge and GaN, and no gate oxide or silicon nitride was checked.", "levels": "Passed in HSE06 and DD-r²SCAN, and missed in the other two. 55 of 57 were found, and missed by 0.13 eV on average (10% of the gap), and by up to 0.67. DD-r²SCAN's missed by 0.13, HISS's by 0.18 and r²SCAN's by 0.28. Differences within a host missed by 0.14 eV, which is 90% of their mean size, though those over 0.2 eV had the right sign in 93% of pairs. The only three in oxides (Ga₂O₃ and ZnO) were all about 0.4 eV too shallow (34 to 71% of their depth). HSE06's gaps of GaN and AlN are 8% too narrow, and the other hybrids' 5 to 16% too wide. Oxides' gaps may be further off.", "relaxation_energies": "Missed. 20 were too large by 0.17 eV on average (53% of the measured mean), as an offset and not a factor, and the other hybrids' were larger still. In GaN about 0.07 eV of that comes from how the measured ones are defined. Changes within a host were good to 28%, and those over 0.1 eV had the right sign in 96% of pairs. Ten phonon energies were 37% too low, largely as they leave out the ions beyond the cell.", "light": "Missed. All 16 energies were too low, by 0.45 eV on average (17%; DD-r²SCAN's missed by 12% and HISS's by 11%) and by up to 1.3 in ZnO, though changes over 0.2 eV within a host all had the right sign. Ten widths in GaN were within 11% on average, but their order was unreliable.", "cross_sections": "Missed badly. 30 of 44 got a value. The 16 that release under three times their relaxation energy were off by a median factor of 10, and by up to 10⁵. The other 14 were off by a median factor of about 6,000, and by up to 10¹⁰ or more, nearly all too low, as were all 7 at attractive centres.", "barriers": "Missed. The cross-sections' own had a value for only 11, which missed by 0.02 eV on average, or as much as their size. Of the 16 classical barriers on the curves, 8 were under 0.1 eV, and the rest were 0.12 to 2.3 eV. So a high barrier or a small cross-section here doesn't show that the real capture is slow."}, "known_error": "A random sample, of 69 levels of 25 defects, was repeated in HSE06 in a cell about twice as large, at one k-point. In gaps over 2 eV the levels moved by 0.3% of the gap on average, the relaxation energies by 1.5% of their mean and the barriers by 5% of theirs. In narrower gaps those were 1.3%, 7% and 27%, the last mostly in a few cases. Cross-sections typically moved under twofold, but at worst by over 10⁵ (in Ge). By the later, fuller set of those repeats, about one in nine distances between the minima, and one in seven Huang–Rhys factors, moved by 10% or more. Searching 26 crossings in all coordinates changed their barriers by about 20% of their mean, and lowered 5 by over 0.1 eV. In a small cell, VASP's HSE06 repeated 172 sums of the two relaxation energies to 0.3% of their mean in the wider gaps, and to 0.5% in the narrower. In one more it ended in another electronic state, and was 55% higher. A barrier that rests on an extended curve is rough. Searching 47 defects again, with three times the random moves, found a state that was over 0.1 eV lower at 5 of their 154 stable charges (3%), all in oxides.", "definitions": "Q is the mass-weighted distance along the straight line from the higher charge's minimum (x = 0) to the lower's (x = 1). A charge's relaxation energy is its energy at the other's structure above its own minimum. Its phonon energy is from the cell's curvature along Q about that minimum, and its Huang–Rhys factor counts the phonons in its relaxation. A barrier on the curves is the least classical energy at which the two states meet, with the carrier at its band's edge. Tunnelling or a crossing off the line can make a real activation energy far lower, and a repulsive centre's field adds to it. Marcus's is (released − λ)²/4λ, for the mean relaxation energy λ, where the two are within twofold. A capture is inverted if it releases more than the final charge's relaxation energy. Light's energies are vertical ones, between the level and that band's edge. They're given where they lie in the gap and both charges keep the carrier on the defect, and don't show that it glows. A width is at half height, for a Gaussian. It takes one vibration along the line for all those in the cell, and so is narrower than they would give wherever soft and stiff ones both take part. A cross-section is for direct capture by many phonons alone, into one final structure, and is the coefficient over √(3kT/m), with the density-of-states mass. It leaves out capture through excited or hydrogen-like states, other vibrations, Auger capture and light, so a real one can be far larger. The carrier is taken to be in its band, though many oxides trap holes by themselves. A host's atom between the sites, with an empty site beside it, has sometimes just swung aside by about 1 Å, with its bonds whole. A small v is a vacancy.", "notes_with_values_in_HSE06_unless_they_name_another_method": ["In this host HSE06 traps a hole with no defect, about 0.11 eV from its band's edge. So a defect binds one only by as much as its level is deeper than that.", "Some of these results are doubtful; see the notes after them."], "band_gap_eV": {"HSE06": 5.72, "DD-r²SCAN": 6.58, "HISS": 6.58, "r²SCAN": 4.59}, "level_above_valence_band_eV": {"HSE06": 5.64, "DD-r²SCAN": 6.0, "HISS": 6.29, "r²SCAN": 4.78}, "distance_between_the_minima_u½Å": {"HSE06": 12.0, "DD-r²SCAN": 11.95, "HISS": 11.94, "r²SCAN": 11.93}, "longest_move_of_an_atom_Å": {"HSE06": 1.3, "DD-r²SCAN": 1.32, "HISS": 1.32, "r²SCAN": 1.32}, "part_of_each_relaxation_energy_from_ions_beyond_the_cell_eV": 0.28, "states": [{"charge": -3, "net_spin_μB": 0, "structure_in_HSE06": "One As lies 0.73 Å from a 7-fold site of Hf, with 4 O at 1.92 to 2.43 Å and 1 Hf at 2.81 Å.", "relaxation_energy_eV": {"HSE06": 2.92, "DD-r²SCAN": 3.01, "HISS": 3.13, "r²SCAN": 2.76}, "phonon_energy_meV": {"HSE06": 27, "DD-r²SCAN": 28, "HISS": 28, "r²SCAN": 27}, "Huang_Rhys_factor": {"HSE06": 100.0, "DD-r²SCAN": 100.0, "HISS": 100.0, "r²SCAN": 95.0}}, {"charge": -4, "net_spin_μB": 1, "structure_in_HSE06": "One O lies between the sites, with 3 Hf at 1.96 to 2.82 Å, 1 As at 2.09 Å and 2 O at 2.38 to 2.54 Å. One As lies between the sites, with 2 O at 1.97 to 2.09 Å and 1 Hf at 2.60 Å. A 7-fold site of Hf is empty, 2.62 Å from the O and 1.41 Å from the As. A 3-fold site of O is empty, 1.06 Å from the O and 1.11 Å from the As. The two empty sites are 2.05 Å apart. Those two atoms are 2.09 Å apart.", "relaxation_is_a_rough_one_from_an_extended_curve_in": "HSE06, DD-r²SCAN, HISS and r²SCAN", "relaxation_energy_eV": {"HSE06": 3.38, "DD-r²SCAN": 3.76, "HISS": 3.91, "r²SCAN": 3.01}, "phonon_energy_meV": {"HSE06": 27, "DD-r²SCAN": 28, "HISS": 28, "r²SCAN": 27}, "Huang_Rhys_factor": {"HSE06": 120.0, "DD-r²SCAN": 130.0, "HISS": 130.0, "r²SCAN": 110.0}}], "electron_capture": {"reaction": "As_Hf(-3) + e⁻ → As_Hf(-4)", "centre": "repulsive", "energy_released_eV": {"HSE06": 0.08, "DD-r²SCAN": 0.58, "HISS": 0.28, "r²SCAN": -0.19}, "barrier_rests_on_an_extended_curve_in": "DD-r²SCAN and HISS", "Marcus's_barrier_eV": {"HSE06": 0.75, "DD-r²SCAN": 0.58, "HISS": 0.74, "r²SCAN": 0.82}, "absorbed_light_that_frees_the_carrier_eV": {"HSE06": 3.0, "DD-r²SCAN": 3.59, "HISS": 3.41, "r²SCAN": 2.56}, "doubts_on_the_cross_section": "A point charge overstates the repulsion of so heavy or weakly screened a carrier.", "direct_multiphonon_cross_section_at_300_K_cm²": {"HSE06": "under 1e-24", "DD-r²SCAN": "under 1e-24", "HISS": "under 1e-24", "r²SCAN": "under 1e-24"}, "in_HSE06": {"coupling_eV_per_u½Å": 0.02, "coupling_taken_at": "As_Hf(-4)", "Sommerfeld_factor_at_300_K": 4.6e-06}}, "hole_capture": {"reaction": "As_Hf(-4) + h⁺ → As_Hf(-3)", "centre": "attractive", "energy_released_eV": {"HSE06": 5.64, "DD-r²SCAN": 6.0, "HISS": 6.29, "r²SCAN": 4.78}, "barrier_on_the_curves_eV": {"HSE06": "not found, as the level stops moving", "DD-r²SCAN": "not found, as the level stops moving", "HISS": "not found, as the level stops moving", "r²SCAN": "not found, as the level stops moving"}, "Marcus's_barrier_eV": {"HSE06": 0.49, "DD-r²SCAN": 0.5, "HISS": 0.55, "r²SCAN": 0.31}, "emitted_light_eV": {"HSE06": 2.72, "DD-r²SCAN": 2.99, "HISS": 3.16, "r²SCAN": 2.02}, "its_width_at_0_K_eV": {"HSE06": 0.4, "DD-r²SCAN": 0.39, "HISS": 0.4, "r²SCAN": 0.4}, "no_cross_section": "The curves give none."}, "agreement_between_methods": {"the_level_lies": {"in the gap's upper half": "HSE06, DD-r²SCAN and HISS", "outside the gap": "r²SCAN"}, "the_electron's_capture_is": {"not inverted": "HSE06, DD-r²SCAN, HISS and r²SCAN"}, "the_hole's_capture_is": {"inverted": "HSE06, DD-r²SCAN, HISS and r²SCAN"}, "range_of_λ_among_the_hybrids_as_percent_of_its_mean": 11}, "atoms_in_HSE06": {"orbital_that_takes_the_carrier": "By Löwdin's projections at x = 0.5 and one k-point, which can make like atoms differ, it has 40% on As1 (mostly p), 13% on Hf3 (mostly d), 8% on O2 (mostly p) and 7% on Hf1 (mostly d), and 3% on the half of the atoms that is furthest from the defect.", "bonds_and_near_distances_that_change_most_Å_from_-3_to_-4": ["Hf6–O2 4.012 → 2.822", "Hf3–As1 3.433 → 2.601", "Hf1–As1 2.807 → 3.424", "O3–As1 2.274 → 2.805", "Hf3–O6 2.262 → 2.435", "Hf3–O7 2.313 → 2.469"], "columns": "atom | place at x = 0, in Å from the defect's middle | move to x = 1, in Å | moments at x = 0 and 1, in μB | Bader charges likewise", "nearest_atoms": ["As1 | 0.00 0.00 0.00 | 0.97 -0.20 0.30 | 0.00 0.57 | 0.85 0.23", "O2 | 1.53 -0.91 0.76 | -0.41 -1.06 0.63 | 0.00 0.04 | -1.34 -1.29", "O3 | -1.19 -1.69 -0.95 | 0.10 0.07 -0.01 | 0.00 0.05 | -1.37 -1.36", "Hf1 | 0.07 2.05 -1.91 | -0.05 0.12 -0.07 | 0.00 0.01 | 2.64 2.75", "O5 | 0.35 0.64 2.79 | -0.17 -0.09 0.28 | 0.00 0.00 | -1.30 -1.31", "Hf2 | -2.15 -0.41 -2.40 | 0.01 0.00 0.00 | 0.00 0.01 | 2.74 2.76", "Hf3 | 1.99 -0.38 2.77 | -0.19 -0.06 -0.02 | 0.00 0.07 | 2.74 2.59", "Hf4 | 2.53 -2.59 0.16 | -0.05 -0.06 -0.02 | 0.00 0.04 | 2.75 2.66", "O6 | 3.18 1.16 1.61 | -0.01 0.05 -0.02 | 0.00 0.04 | -1.42 -1.42", "Hf5 | 2.94 -0.43 -2.46 | -0.07 -0.04 0.09 | 0.00 0.01 | 2.75 2.72", "Hf6 | -0.83 -3.04 3.20 | 0.06 0.04 -0.01 | 0.00 0.00 | 2.75 2.76", "O7 | 3.20 -1.46 4.42 | 0.02 -0.05 0.05 | 0.00 0.00 | -1.42 -1.41"]}, "curves_in_HSE06": {"columns": "x | Q in u½Å | the cell's energy in eV above its own minimum, of As_Hf(-3) | of As_Hf(-4). Brackets mark a point that the curve leaves out, as one charge's electrons are changing their state there or before it, and a dash one that wasn't obtained.", "points": ["-0.42 | -5.07 | 2.585 | (3.238)", "-0.31 | -3.71 | 1.394 | (2.056)", "-0.20 | -2.44 | 0.604 | (1.271)", "-0.11 | -1.27 | 0.161 | (0.831)", "0.00 | 0.00 | 0.000 | (0.671)", "0.10 | 1.20 | 0.129 | (0.797)", "0.20 | 2.40 | 0.471 | (1.131)", "0.30 | 3.60 | 0.926 | (1.571)", "0.40 | 4.80 | 1.369 | (1.917)", "0.50 | 6.00 | 1.709 | 1.753", "0.60 | 7.20 | 1.934 | 1.332", "0.70 | 8.40 | 2.093 | 0.845", "0.80 | 9.60 | 2.212 | 0.421", "0.90 | 10.80 | 2.375 | 0.121", "1.00 | 12.00 | 2.636 | 0.000", "1.11 | 13.34 | 3.083 | 0.184", "1.20 | 14.40 | 3.636 | 0.610", "1.30 | 15.59 | 4.515 | 1.399", "1.41 | 16.86 | 5.761 | 2.587"]}, "host_crystal": {"primitive_cell_Å": ["5.1136 0.0000 -0.0068", "0.0000 5.1816 0.0000", "-0.8647 0.0000 5.2237"], "supercell_matrix": [[-1, 2, -1], [1, 2, 1], [2, -1, -1]], "nearest_image_Å": 12.4, "means_over_directions_in_r²SCAN": {"optical_permittivity": 4.55, "static_permittivity": 17.6, "mean_longitudinal_optical_phonon_meV": 83}, "masses_of_one_band_and_valley_in_HSE06": {"electron": {"density_of_states": 1.6, "harmonic_mean": 1.3}, "hole": {"density_of_states": 3.1, "harmonic_mean": 2.7}}}, "notes_on_the_results": {"notes_with_values_in_HSE06_unless_they_name_another_method": ["As_Hf(-3) is never the lowest charge (a negative U), by at least 0.28 eV: -1 and -5 are equal at 5.26 eV from the valence band's edge.", "The search for starts, in HSE06 or r²SCAN, met a state a little under its own lowest As_Hf(-3), at this charge or another, in which the host had rearranged further or another defect had formed. That state wasn't taken as a start.", "At the other charge's structure As_Hf(-3) has a lower electronic state than the one whose values are given: by 0.43 eV in HSE06 (net spin 2 μB), 0.56 eV in DD-r²SCAN (net spin 2 μB), 0.53 eV in HISS (net spin 2 μB) and 0.42 eV in r²SCAN (net spin 2 μB).", "In As_Hf(-4), As has left its site.", "As_Hf(-4) is never the lowest charge (a negative U), by at least 0.66 eV: -1 and -5 are equal at 5.26 eV from the valence band's edge.", "In HSE06, DD-r²SCAN, HISS and r²SCAN the level stops moving along the line before it reaches the valence band. An excited state, which an extended curve may follow, or other motions could still take it there, so this doesn't show that holes are captured slowly.", "In HSE06, DD-r²SCAN, HISS and r²SCAN an atom moves by over 0.6 Å, so one straight vibration describes the change only roughly.", "In DD-r²SCAN and HISS the carrier changes its orbital on the defect between the minima. The curves keep to one orbital, so barriers beyond that change are less sure.", "In r²SCAN the level lies outside the gap, so one of the two charges would give up its carrier to a band."]}, "run_times": ["HSE06 relaxation and search for lower electronic states in our DFT code, 2 runs (144 atoms): 35 to 41 s each on one H100.", "HSE06 relaxation and search for lower electronic states in our DFT code (144 atoms): 33 s on one H200.", "HSE06 in our DFT code: both charges' relaxations, the points of both curves, and the searches for lower electronic states (144 atoms): 337 s on one H200.", "HSE06 relaxation of the perfect supercell, and band edges in the primitive cell, in our DFT code (144 atoms): 19 s on one H200.", "HSE06 electron–phonon couplings with the band edges in our DFT code (144 atoms): 124 s on one H200.", "DD-r²SCAN in our DFT code: both charges' relaxations, the points of both curves, and the searches for lower electronic states (144 atoms): 495 s on one H200.", "DD-r²SCAN relaxation of the perfect supercell, and band edges in the primitive cell, in our DFT code (144 atoms): 17 s on one H200.", "HISS in our DFT code: both charges' relaxations, the points of both curves, and the searches for lower electronic states (144 atoms): 486 s on one H200.", "HISS relaxation of the perfect supercell, and band edges in the primitive cell, in our DFT code (144 atoms): 49 s on one H200.", "r²SCAN in our DFT code: both charges' relaxations, the points of both curves, and the searches for lower electronic states (144 atoms): 1,647 s on 32 vCPUs (AMD EPYC).", "r²SCAN relaxation of the perfect supercell, and band edges in the primitive cell, in our DFT code (144 atoms): 20 s on 32 vCPUs (AMD EPYC)."]}